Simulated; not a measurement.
{"series": "Interstitial H, in a stack of monoclinic HfO₂(010) between TiN(001) electrodes with 3.7 more O per nm², by its depth", "what_changes": "its depth", "about": "These values are gathered from the members' own records, and the series may have further members that aren't given here. A pair of members is compared in the methods that have both. The methods disagree on it if two put it in opposite orders, each by more than any stated margin, and it's otherwise too close to tell if one is within that margin. Signs are counted likewise. A percentage is null where the mean size is within the margin. Agreement between methods doesn't show that they're right.", "quantities": [{"quantity": "the formation energy at the electrode's Fermi level, with atoms from their elements, in eV", "methods_and_checks": ["Plane-wave PAW DFT, with waves that fade out about a cutoff of 510 eV and end at 561, a shifted 2×2×1 k-mesh and 0.2 eV of Gaussian smearing, extrapolated to none. The meta-GGA r²SCAN relaxed all the atoms, and so did the screened hybrid HSE06 for a defect that was put over 3.5 Å into the oxide. The other values, with the meta-GGA LAK's and the GGA PBEsol's, are single points on r²SCAN's structures. Each functional's last run had a search for lower electronic states, and a free spin unless a note says otherwise. A hybrid gives the oxide the widest gap of these, and is the least suited to the metal. Against 10 measured barriers for electrons, in stacks with stoichiometric interfaces, HSE06 was 1.34 eV off on average (42% of their size), mostly too low. That failed our check, as it did no better between like cases than predicting no change. Against 8 measured barriers for electrons, in stacks with oxidised interfaces, HSE06 was 0.80 eV off on average (25% of their size), mostly too low. That failed our check, as it did no better between like cases than predicting no change. A defect's shift of the barrier had the measured sign in 9 of 9 cases in HSE06, as a median over sites, though 7 of those medians were under 0.1 eV. No formation energy or size of a shift was checked. The cell is neutral, so any charge on the defect comes from the electrodes, whose Fermi level sets it. Every value is for this cell's 9.4 × 10¹³ defects per cm², with no correction to a lone defect. Inside the oxide that density favours smaller charges, lowers a positive defect's levels and raises a negative one's. No value has vibrations or temperature. "], "members": [{"member": "2.7 Å inside the electrode from interface 1", "note": "The defect's forces on r²SCAN's structure reach 0.7 eV/Å in PBEsol, so a relaxation of its own would lower that energy.", "HSE06": 2.31, "LAK": 2.45, "r²SCAN": 2.29, "PBEsol": 1.96}, {"member": "2.2 Å from the electrode's outer plane at interface 1", "note": "The defect's forces on r²SCAN's structure reach 0.7 eV/Å in PBEsol, so a relaxation of its own would lower that energy.", "HSE06": 0.19, "LAK": 0.16, "r²SCAN": 0.07, "PBEsol": -0.28}, {"member": "4.5 Å from the electrode's outer plane at interface 1, in the monoclinic HfO₂", "HSE06": 0.61, "LAK": 0.76, "r²SCAN": 0.56}, {"member": "5.6 Å from the electrode's outer plane at interface 1, in the monoclinic HfO₂", "note": "Its charge state is +1 in HSE06, LAK and r²SCAN. In HSE06 and r²SCAN the bonding also changed over 5 Å from the defect (5 bonds), which is particular to this model, and the bands' shifts include that dipole. ", "HSE06": 0.93, "LAK": 0.95, "r²SCAN": 0.78}, {"member": "10.9 Å from the electrode's outer plane at interface 1, in the monoclinic HfO₂", "note": "Its charge state is +1 in HSE06, LAK and r²SCAN. In HSE06 and r²SCAN the bonding also changed over 5 Å from the defect (N21–Hf278, N116–Hf130, Hf130–O149 and O258–Hf278), which is particular to this model, and the bands' shifts include that dipole.", "HSE06": 1.18, "LAK": 1.17, "r²SCAN": 1.02}], "agreement": {"margin": 0.05, "all methods": {"on_each_member's_sign": {"agree": 4, "disagree": 1}, "on_each_pair's_order": {"agree": 10, "disagree": 0}}, "LAK against HSE06": {"on_each_member's_sign": {"agree": 5, "disagree": 0}, "on_each_pair's_order": {"agree": 10, "disagree": 0}, "mean_difference": 0.054, "mean_absolute_difference_as_percent_of_the_mean_size": 6.7, "mean_absolute_difference_in_changes_between_members_as_percent_of_their_mean_size": 10.6}, "r²SCAN against HSE06": {"on_each_member's_sign": {"agree": 5, "disagree": 0}, "on_each_pair's_order": {"agree": 10, "disagree": 0}, "mean_difference": -0.1, "mean_absolute_difference_as_percent_of_the_mean_size": 9.6, "mean_absolute_difference_in_changes_between_members_as_percent_of_their_mean_size": 7.9}, "PBEsol against HSE06": {"on_each_member's_sign": {"agree": 1, "disagree": 1}, "on_each_pair's_order": {"agree": 1, "disagree": 0}, "mean_difference": -0.41, "mean_absolute_difference_as_percent_of_the_mean_size": 32.8, "mean_absolute_difference_in_changes_between_members_as_percent_of_their_mean_size": 5.7}}}, {"quantity": "the shift of the electron barrier at the nearer interface, in eV", "methods_and_checks": ["Plane-wave PAW DFT, with waves that fade out about a cutoff of 510 eV and end at 561, a shifted 2×2×1 k-mesh and 0.2 eV of Gaussian smearing, extrapolated to none. The meta-GGA r²SCAN relaxed all the atoms, and so did the screened hybrid HSE06 for a defect that was put over 3.5 Å into the oxide. The other values, with the meta-GGA LAK's and the GGA PBEsol's, are single points on r²SCAN's structures. Each functional's last run had a search for lower electronic states, and a free spin unless a note says otherwise. A hybrid gives the oxide the widest gap of these, and is the least suited to the metal. Against 10 measured barriers for electrons, in stacks with stoichiometric interfaces, HSE06 was 1.34 eV off on average (42% of their size), mostly too low. That failed our check, as it did no better between like cases than predicting no change. Against 8 measured barriers for electrons, in stacks with oxidised interfaces, HSE06 was 0.80 eV off on average (25% of their size), mostly too low. That failed our check, as it did no better between like cases than predicting no change. A defect's shift of the barrier had the measured sign in 9 of 9 cases in HSE06, as a median over sites, though 7 of those medians were under 0.1 eV. No formation energy or size of a shift was checked. The cell is neutral, so any charge on the defect comes from the electrodes, whose Fermi level sets it. Every value is for this cell's 9.4 × 10¹³ defects per cm², with no correction to a lone defect. Inside the oxide that density favours smaller charges, lowers a positive defect's levels and raises a negative one's. No value has vibrations or temperature. "], "members": [{"member": "2.7 Å inside the electrode from interface 1", "note": "The defect's forces on r²SCAN's structure reach 0.7 eV/Å in PBEsol, so a relaxation of its own would lower that energy.", "HSE06": 0.0, "LAK": -0.02, "r²SCAN": -0.02, "PBEsol": -0.02}, {"member": "2.2 Å from the electrode's outer plane at interface 1", "note": "The defect's forces on r²SCAN's structure reach 0.7 eV/Å in PBEsol, so a relaxation of its own would lower that energy.", "HSE06": 0.04, "LAK": 0.02, "r²SCAN": 0.02, "PBEsol": 0.02}, {"member": "4.5 Å from the electrode's outer plane at interface 1, in the monoclinic HfO₂", "HSE06": 0.02}], "agreement": {"margin": 0.02, "all methods": {"on_each_member's_sign": {"agree": 0, "disagree": 0, "too_close_to_tell": 2}, "on_each_pair's_order": {"agree": 1, "disagree": 0}}, "LAK against HSE06": {"on_each_member's_sign": {"agree": 0, "disagree": 0, "too_close_to_tell": 2}, "on_each_pair's_order": {"agree": 1, "disagree": 0}, "mean_difference": -0.02, "mean_absolute_difference_as_percent_of_the_mean_size": null, "mean_absolute_difference_in_changes_between_members_as_percent_of_their_mean_size": 0.0}, "r²SCAN against HSE06": {"on_each_member's_sign": {"agree": 0, "disagree": 0, "too_close_to_tell": 2}, "on_each_pair's_order": {"agree": 1, "disagree": 0}, "mean_difference": -0.02, "mean_absolute_difference_as_percent_of_the_mean_size": null, "mean_absolute_difference_in_changes_between_members_as_percent_of_their_mean_size": 0.0}, "PBEsol against HSE06": {"on_each_member's_sign": {"agree": 0, "disagree": 0, "too_close_to_tell": 2}, "on_each_pair's_order": {"agree": 1, "disagree": 0}, "mean_difference": -0.02, "mean_absolute_difference_as_percent_of_the_mean_size": null, "mean_absolute_difference_in_changes_between_members_as_percent_of_their_mean_size": 0.0}}}]}